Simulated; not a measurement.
{"formula": "C18H11IN2O", "space_group": "P-1", "property": "relaxed structure and formation energy", "method": {"name": "r²SCAN+rVV10", "program": "dft", "known_error": "On molecular and organic crystals with hydrogen in our tests, none with a Hubbard U, it put 14 formation energies 0.1 eV per atom below their measured enthalpies, and made volumes 5% too small, on average. Its competing phases and elements may have used any of our builds. Put on one zero, their energies agreed within 0.13 meV per atom in nine of ten, but about one magnetic run in fifty ended in another state."}, "notes": ["The values with spin–orbit coupling rest on a further run, with no atom moved. All the others leave it out.", "The hull is built from a list of measured and predicted phases of these elements, in the same method. Most of those were relaxed by a learned potential and then loosely by DFT, which in a few left the potential's cell as it was.", "The formation energy leaves out zero-point energy, which matters with so much hydrogen.", "The cohesive energy is relative to free atoms, and not to free molecules.", "An organic compound can lie far above the hull and still keep, since its bonds change only over high barriers.", "The groups are judged by their atoms' distances, and leave out bonds to metals.", "A label such as C1 counts that element's sites, in the structure's order.", "The formation energy is relative to graphite, H₂ molecules, O₂ molecules, N₂ molecules and solid I₂.", "Our list of phases has no other structure of this formula, so none was compared.", "In a crystal of molecules, the gap in r²SCAN+rVV10 was typically 35 to 45% narrower than by G₀W₀ in our tests."], "values": {"formation_energy_eV_per_atom": 0.008, "energy_above_hull_meV_per_atom": 262, "cohesive_energy_eV_per_atom": 5.4, "band_gap_eV": 2.16, "gap_is_direct": false, "least_direct_gap_eV": 2.19, "density_g_per_cm3": 1.93, "volume_Å3_per_atom": 10.37, "magnetic_order": "none", "formation_energy_with_spin_orbit_eV_per_atom": 0.009, "band_gap_with_spin_orbit_eV": 2.15, "least_direct_gap_with_spin_orbit_eV": 2.18, "covalent_groups_of_non_metals_per_formula_unit": {"C18H11IN2O": 1}, "dimensions_of_bonding": 0, "is_polar": false, "nearest_neighbours_Å": {"C–H": 1.08, "C–O": 1.24, "C–N": 1.32, "C–C": 1.37, "C–I": 2.07}, "neighbours": {"C1, C2, C4, C8, C10, C13, C14, C16, C17 and C18": "1 H at 1.08 to 1.09 Å and 2 C at 1.37 to 1.42 Å (C–C–C 119 to 122°)", "C3": "1 H at 1.08 Å, 1 C at 1.37 Å and 1 N at 1.37 Å (C–C–N 119°)", "C5": "1 N at 1.39 Å and 2 C at 1.39 and 1.40 Å", "C6": "2 N at 1.34 and 1.40 Å and 1 C at 1.45 Å", "C7": "1 O at 1.24 Å and 2 C at 1.45 and 1.50 Å", "C9": "1 N at 1.32 Å, 1 C at 1.40 Å (N–C–C 112°) and 1 I at 2.07 Å", "C11, C12 and C15": "3 C at 1.38 to 1.50 Å", "H1, H2, H3, H4, H5, H6, H7, H8, H9, H10 and H11": "1 C at 1.08 to 1.09 Å", "O": "1 C at 1.24 Å", "N1": "3 C (1 at 1.37, 1 at 1.39 and 1 at 1.40 Å)", "N2": "2 C at 1.32 and 1.34 Å (107° apart)", "I": "1 C at 2.07 Å"}, "lowest_mixture_of_other_formulas": [{"formula": "C", "share_of_atoms": 0.53}, {"formula": "NH3·H2O", "space_group": "Pbca", "share_of_atoms": 0.212, "formation_energy_eV_per_atom": -0.675}, {"formula": "NH4I", "space_group": "P4/nmm", "share_of_atoms": 0.182, "formation_energy_eV_per_atom": -0.499, "structure_is_from": "the Materials Project"}, {"formula": "CH4", "space_group": "I-43m", "share_of_atoms": 0.076, "formation_energy_eV_per_atom": -0.258, "structure_is_from": "the Materials Project"}], "energy_above_that_mixture_meV_per_atom": 262}, "structure": {"cell": {"a": 7.082, "b": 8.26, "c": 13, "alpha": 95.95, "beta": 100.73, "gamma": 111.23}, "sites": [["C", "2i", 0.1142, 0.3762, 0.2805], ["C", "2i", 0.1337, 0.3966, 0.1763], ["C", "2i", 0.1385, 0.5162, 0.355], ["C", "2i", 0.1779, 0.5598, 0.1485], ["C", "2i", 0.2059, 0.7025, 0.2255], ["C", "2i", 0.2242, 0.8456, 0.3855], ["C", "2i", 0.2325, 0.8734, 0.4986], ["C", "2i", 0.2585, 0.0523, 0.6652], ["C", "2i", 0.2511, 0.8826, 0.2272], ["C", "2i", 0.2679, 0.2082, 0.8394], ["C", "2i", 0.2674, 0.0495, 0.5597], ["C", "2i", 0.2811, 0.2064, 0.7321], ["C", "2i", 0.2909, 0.3607, 0.9028], ["C", "2i", 0.3073, 0.2087, 0.5191], ["C", "2i", 0.3187, 0.3655, 0.6905], ["C", "2i", 0.3271, 0.5177, 0.8615], ["C", "2i", 0.333, 0.3616, 0.5834], ["C", "2i", 0.3411, 0.5206, 0.7577], ["H", "2i", 0.0785, 0.2484, 0.3036], ["H", "2i", 0.1191, 0.5078, 0.4346], ["H", "2i", 0.1115, 0.2829, 0.1186], ["H", "2i", 0.192, 0.5822, 0.0691], ["H", "2i", 0.2343, 0.9317, 0.6966], ["H", "2i", 0.2365, 0.0856, 0.8695], ["H", "2i", 0.281, 0.3611, 0.985], ["H", "2i", 0.3203, 0.2085, 0.4376], ["H", "2i", 0.3439, 0.6371, 0.9125], ["H", "2i", 0.3654, 0.4838, 0.5529], ["H", "2i", 0.3686, 0.6409, 0.7253], ["O", "2i", 0.2095, 0.747, 0.5454], ["N", "2i", 0.188, 0.68, 0.3281], ["N", "2i", 0.2609, 0.9659, 0.3217], ["I", "2i", 0.3015, -0.0013, 0.0957]], "relaxed_in": "r²SCAN+rVV10", "before_relaxation": {"source": "a measured one from the Crystallography Open Database", "space_group": "P-1", "cell": {"a": 7.504, "b": 8.467, "c": 13.179, "alpha": 95.61, "beta": 102.6, "gamma": 110.95}, "sites": [["C", "2i", 0.1155, 0.3838, 0.2744], ["C", "2i", 0.1373, 0.4052, 0.1718], ["C", "2i", 0.1381, 0.5179, 0.3481], ["C", "2i", 0.1824, 0.5638, 0.1457], ["C", "2i", 0.209, 0.7051, 0.2226], ["C", "2i", 0.2257, 0.8432, 0.3813], ["C", "2i", 0.2262, 0.8689, 0.4941], ["C", "2i", 0.2522, 0.0466, 0.6592], ["C", "2i", 0.2565, 0.8817, 0.2262], ["C", "2i", 0.2614, 0.2023, 0.832], ["C", "2i", 0.2631, 0.0428, 0.5555], ["C", "2i", 0.2764, 0.1991, 0.726], ["C", "2i", 0.2861, 0.3526, 0.894], ["C", "2i", 0.3063, 0.1998, 0.5159], ["C", "2i", 0.3161, 0.3536, 0.6851], ["C", "2i", 0.3247, 0.5056, 0.8534], ["C", "2i", 0.3328, 0.3499, 0.5792], ["C", "2i", 0.3404, 0.5075, 0.7517], ["H", "2i", 0.0849, 0.2749, 0.2915], ["H", "2i", 0.1198, 0.5007, 0.4144], ["H", "2i", 0.1207, 0.3112, 0.1225], ["H", "2i", 0.1956, 0.5791, 0.0784], ["H", "2i", 0.2281, 0.9456, 0.6861], ["H", "2i", 0.2347, 0.1017, 0.8594], ["H", "2i", 0.2774, 0.3534, 0.9633], ["H", "2i", 0.3165, 0.2004, 0.4469], ["H", "2i", 0.3396, 0.6063, 0.8959], ["H", "2i", 0.3622, 0.4511, 0.5525], ["H", "2i", 0.3671, 0.6096, 0.7261], ["O", "2i", 0.1967, 0.7441, 0.5383], ["N", "2i", 0.1889, 0.6815, 0.3236], ["N", "2i", 0.2652, 0.9631, 0.3206], ["I", "2i", 0.3061, 0.0013, 0.0986]]}}, "measured": ["Measured at an unlisted temperature: a = 7.504 Å, b = 8.467 Å, c = 13.179 Å, α = 95.61°, β = 102.60° and γ = 110.95° (Wu et al., Organic Chemistry Frontiers, 2016; COD 1553489). The relaxed volume is 8.6% smaller. In the measured cell, the relaxed fractional coordinates put every atom but H within 0.14 Å of its measured place, and every H within 0.32 Å. A measured place of H is often rough, above all where it was found with X-rays, which hardly see H and put it too near the atom that it is bonded to."], "notes_on_the_results": {"notes": ["DFT reaches this structure both by itself and after a learned potential has taken the relaxation's first steps. No distortion of lower symmetry was looked for, except any that an order of spins or orbitals brings, so the crystal may be unstable against one.", "Its volume ends 9% smaller than in the measured structure from which it began. The calculation leaves out thermal and zero-point expansion.", "The strongest bonds, judged by their lengths, form separate C₁₈H₁₁ON₂I groups, and the shortest contact between those is H–H at 2.17 Å. Between atoms other than H it is C–O at 3.22 Å.", "No moments survive from a start with parallel spins.", "The band gap is indirect, from Γ to a point near k = (0, 0.33, −0.22). At their nearest, the two edges' k-points lie 0.28 Å⁻¹ apart. The least direct gap lies at Γ. Here k is in the reciprocal axes of the conventional cell."]}, "run_times": {"relaxation_and_ground_state": ["The learned potential PET-MAD, first guess at the structure, which DFT may not use (66 atoms): 85 s on 4 vCPUs (AMD EPYC).", "r²SCAN+rVV10 single point, 3 runs (66 atoms): from 9 s (12 k-points) to 23 s (18 k-points, spin-polarised) on 16 vCPUs, summing to 54 s.", "r²SCAN+rVV10 relaxation, 5 runs (66 atoms): from 9 s (12 k-points, 2 steps) to 70 s (18 k-points, 13 steps) on 16 vCPUs, summing to 3.3 min.", "r²SCAN+rVV10 single point with band energies, 2 runs (66 atoms, 18 k-points): 19 s (bands at 23 k-points) and 39 s (bands at 95 k-points) on 16 vCPUs (Intel Xeon).", "r²SCAN+rVV10+SOC single point with band energies (66 atoms, 12 k-points, bands at 14 k-points): 30 s on 16 vCPUs (AMD EPYC).", "Together these used 96 vCPU-minutes."]}}